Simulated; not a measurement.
{"formula": "SrPd2S4", "space_group": "P2_1/m", "property": "dielectric response", "method": {"name": "r²SCAN perturbation theory, at 0 K", "program": "dft", "known_error": "In our tests against measurements, in r²SCAN, electronic permittivities over 5, in transition metals' compounds, were typically 16% too high (12 crystals), and static ones under 20 in those compounds were 13% off (10, mostly measured at room temperature)."}, "notes": ["In our tests on crystals that have gaps under 1.5 eV and no Pb or Bi, the electronic permittivity was up to 40% off.", "The indices and the reflectance, at normal incidence, hold well below the gap and above the vibrations, and the polarisability is by Clausius and Mossotti's relation. A single permittivity is a mean over directions, and the single index and the reflectance follow from the mean electronic permittivity. The principal indices are listed lowest first, and the birefringence is their spread.", "Tensors have x along a and y in the plane of a and b, and a Born tensor is that of the atom at its site's listed position, with a row for each direction of the field. An element's sites are numbered in the structure's order.", "The listed frequencies are harmonic, at Γ and transverse, with each degenerate set given once. Stability away from Γ wasn't calculated."], "caution": "Some of these results are doubtful; see the notes after them.", "values": {"static_permittivity": 18.0, "electronic_permittivity": 9.23, "ionic_permittivity": 8.78, "refractive_index": 3.04, "principal_refractive_indices": [2.805, 3.116, 3.182], "birefringence": 0.378, "reflectance_below_the_gap": 0.255, "electronic_polarisability_Å3_per_formula_unit": 26.0, "static_permittivity_tensor": [[15.7, 0, 2.0], [0, 24.5, 0], [2.0, 0, 13.8]], "electronic_permittivity_tensor": [[9.98, 0, 0.55], [0, 9.71, 0], [0.55, 0, 8.01]], "born_charges_e": [{"site": "Sr", "mean": 2.88, "tensor": [[2.7, 0, -0.25], [0, 2.48, 0], [-0.2, 0, 3.47]]}, {"site": "Pd1", "mean": -0.19, "tensor": [[0.13, -0.12, -0.04], [0.06, -0.35, -0.3], [0.15, -0.68, -0.35]]}, {"site": "Pd2", "mean": 0.64, "tensor": [[0.18, 0, -0.43], [0, 1.94, 0], [-0.64, 0, -0.19]]}, {"site": "S1", "mean": 0.29, "tensor": [[0.97, 0, 1.02], [0, -0.46, 0], [1.52, 0, 0.35]]}, {"site": "S2", "mean": -1.69, "tensor": [[-1.89, 0, -0.14], [0, -1.46, 0], [-0.4, 0, -1.73]]}, {"site": "S3", "mean": -0.96, "tensor": [[-1.04, 0.41, -0.08], [0.44, -1.07, -0.51], [-0.22, -0.2, -0.78]]}], "infrared_active_frequencies_cm-1": [50, 72, 86, 93, 102, 111, 118, 129, 140, 145, 166, 219, 266, 293, 311, 318, 322, 347, 358, 364, 467], "permittivity_that_each_adds": [4.5, 1.9, 0.11, 0.17, 0.02, 0.0, 0.68, 0.24, 0.5, 0.14, 0.0, 0.05, 0.06, 0.06, 0.02, 0.1, 0.04, 0.04, 0.04, 0.01, 0.09], "other_optical_frequencies_cm-1": [71, 79, 99, 107, 130, 132, 151, 179, 188, 270, 271, 290, 294, 299, 323, 347, 361, 466], "highest_polar_longitudinal_frequency_cm-1": 474}, "structure": {"cell": {"a": 6.554, "b": 6.784, "c": 7.04, "beta": 108.08}, "sites": [["Sr", "2e", 0.3024, 0.25, 0.5035], ["Pd", "2a", 0, 0, 0], ["Pd", "2e", 0.522, 0.25, 0.0105], ["S", "2e", 0.0361, 0.25, 0.7827], ["S", "2e", 0.8091, 0.25, 0.4994], ["S", "4f", 0.3701, 0.0083, 0.1585]], "relaxed_in": "r²SCAN", "starting_structure": "a calculated one from the Open Quantum Materials Database"}, "ground_state": {"method": "r²SCAN", "program": "dft", "energy_above_hull_meV_per_atom": 38, "magnetic_order": "none"}, "notes_on_the_results": {"notes": ["The k-mesh may be coarse for the vibrations. It wasn't refined further, since a small error in their forces would change the static permittivity by under 4%.", "The least direct gap is only 1.26 eV in r²SCAN, whose gaps are usually too narrow, so the electronic permittivity and the figures that grow with it may be too large. In our tests r²SCAN's ε∞ was 7% above measurement in GaAs, but 29% in Cu₂O, whose band edge has d states.", "Of the 8.78 that the ions add to the mean permittivity, 4.50 comes from the vibration at 50 cm⁻¹ (kinetic energy 71% Sr, 18% S and 12% Pd) and 1.90 from that at 72 cm⁻¹ (70% Sr, 20% Pd and 10% S). The polar vibrations' mean frequency, weighted by what each adds and taken over inverse squares, is 62 cm⁻¹.", "The lowest optical vibration's kinetic energy is 71% Sr, 18% S and 12% Pd, and the highest one's 99% S.", "The structure's symmetry forbids piezoelectricity.", "The remaining notes are on the crystal's structure and ground state.", "At its size, the gap in r²SCAN is typically 20 to 40% too narrow, by our tests, and can be under half the real one."]}, "run_times": {"this_property": ["r²SCAN DFPT Γ-point phonons, permittivity and Born charges with their ground state (14 atoms, 80 k-points, further k-points of its own for the field's response): 51 s on 16 vCPUs (AMD EPYC)."]}}